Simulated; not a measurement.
{"formula": "Rh2RuIrSe8", "space_group": "P2/m", "property": "Mössbauer parameters", "of": {"nucleus": "99Ru"}, "method": {"name": "r²SCAN", "program": "dft", "known_error": "In our tests its isomer shifts missed 11 measured ones by 0.06 mm/s on average, of a range of 1.9."}, "notes": ["The parameters are for atoms at rest. Velocities are for the γ ray of 89.4 keV. The coupling is eQVzz, for the excited level's tabulated quadrupole moment Q of +231 mb (Stone, IAEA, INDC(NDS)-0833, 2021).", "The isomer shift is against Ru metal, from the density at the nucleus by a straight line that is fitted to the measured shifts of 11 sites. Four of those are complex ions, which we calculated in salts of our own choice. We haven't compared this nucleus's calculated couplings with measured ones.", "Spin–orbit coupling is left out, which can move the gradients at and beside Ir. In our tests it moved some heavy elements' by next to nothing, and Bi's in Bi₂Se₃ by over half.", "Where the asymmetry is near 1, the signs and Vzz's axis say little."], "values": {"sites": {"Ru": {"isomer_shift_mm_per_s": -0.51, "quadrupole_coupling_mm_per_s": -0.44, "Vzz_1e21_V_per_m2": -5.62, "asymmetry": 0.84, "Vzz_axis": "along b"}}}, "structure": {"cell": {"a": 5.041, "b": 7.599, "c": 5.996, "beta": 90.27}, "sites": [["Rh", "2i", 0, 0.2489, 0], ["Ru", "1g", 0.5, 0, 0.5], ["Ir", "1h", 0.5, 0.5, 0.5], ["Se", "2m", 0.2887, 0, 0.8713], ["Se", "2n", 0.2848, 0.5, 0.8734], ["Se", "4o", 0.2202, 0.248, 0.372]], "relaxed_in": "r²SCAN", "starting_structure": "a calculated one from the Alexandria database"}, "ground_state": {"method": "r²SCAN", "program": "dft", "energy_above_hull_meV_per_atom": 71, "magnetic_order": "none"}, "notes_on_the_results": {"notes": ["By Löwdin's projections, Ru's d orbitals hold 7.34 electrons, and dxy + dx²−y² − (dxz + dyz)/2 − dz² is −0.07, with z along the axis of Vzz. These counts move charge from anions to cations, so they compare only between sites with like neighbours, and to about 0.03 electron. A positive imbalance makes Vzz more positive, but uneven p orbitals, which aren't counted, often outweigh it."]}, "run_times": {"this_property": ["r²SCAN single point with electric field gradients, 2 runs (12 atoms): 20 s (400 k-points) and 29 s (800 k-points) on 16 vCPUs (Intel Xeon).", "r²SCAN single point (12 atoms, 400 k-points): 16 s on 16 vCPUs (AMD EPYC).", "Together these used 17 vCPU-minutes."]}}